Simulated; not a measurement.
{"material": "amorphous Nb₀.₉Hf₀.₁O₂.₄₅ on GaN", "family": "amorphous insulators on GaN and silicon carbide", "design": {"channel": "GaN", "host": "Nb", "guest": "Hf", "share": 0.1, "nitrogen": 0}, "what": "one periodic stack of amorphous Nb₀.₉Hf₀.₁O₂.₄₅ and GaN(0001), with two interfaces", "formula": "Ga120Hf3Nb28H18N120O85", "method": "Quenched from the melt with the learned potential PET-MAD, and partly relaxed in r²SCAN with the channel's inner planes held. The barriers use this stack's line-up, HSE06 edges for the channel, and dielectric-dependent PBE0 edges for the vibrating glass. The channel is two mirrored halves, whose backs are capped with hydrogen and face each other across a gap.", "check_against_measurements": {"summary": "Barriers for holes were compared with 18 photoemission values from three groups, mostly of simple oxides on GaN. A change of insulator within one group's values was 0.63 eV off, against 1.03 eV for predicting no change, but among the metal oxides alone it was hardly better than predicting no change. Barriers for electrons failed the same check (1.6 eV off, no better than no change), and oxynitrides, the interface's own dipole and the other properties are unchecked.", "properties": {"barrier for holes": {"bar": "missed, with an error in a change of 0.63 eV, where 0.5 was allowed and predicting no change gives 1.03", "least_change_taken_as_resolved": "0.65 eV"}}, "failed": {"barrier for electrons": "an error in a change of 1.63 eV, against a bar of 0.50 and 1.60 for predicting no change"}}, "known_limit": "Against 12 measured cases on GaN and SiC, ten of this method's conduction edges were within about 0.8 eV, as often high as low. MgO's was about 3 eV too low, and that of an oxide of Al and Ti 1.5 eV too high. So a change in the barrier for electrons between insulators was no better than predicting none.", "caveats": ["By our own rule, a cell is partly crystallised if its cations' strongest Bragg peak is over half a perfect crystal's. Glassy ones have 0.15 to 0.4 of it, and some lie between.", "The hybrid's gaps of these glasses can miss those of real films by about 2 eV either way. Silica's is 9.9 eV against a measured 8.9 (Afanas'ev and Stesmans, 2000), and MgO's barriers on GaN are 2.3 eV for holes and 0.1 for electrons, against a measured 1.2 and 2.8 (Supardan and colleagues, 2019)."], "quench_ps": 13.8, "partly_crystallised": false, "strongest_bragg_peak_of_the_cations": 0.344, "barriers_ev": {"electrons": 1.0, "holes": 1.197}, "r2scan_gap_at_one_k_point_ev": 2.363, "largest_force_left_ev_angstrom": 0.078, "structure_from_learned_potential": {"lattice_angstrom": [[9.567, 5.524, 0.0], [-9.567, 5.524, 0.0], [0.0, 0.0, 53.361]], "sites_fractional": [["Ga", 0.9961, 0.501, 0.5254], ["Ga", 0.1646, 0.833, 0.5254], ["Ga", 0.9996, 0.0034, 0.526], ["Ga", 0.1658, 0.3342, 0.5256], ["Ga", 0.3273, 0.6663, 0.5252], ["Ga", 0.33, 0.1652, 0.5259], ["Ga", 0.4966, 0.5042, 0.5247], ["Ga", 0.6669, 0.8338, 0.526], ["Ga", 0.4971, 0.0004, 0.5267], ["Ga", 0.6651, 0.3301, 0.524], ["Ga", 0.8259, 0.6592, 0.5271], ["Ga", 0.8311, 0.1654, 0.5252], ["N", 0.1623, 0.6668, 0.5131], ["N", 0.3314, 0.0002, 0.5136], ["N", 0.1663, 0.1678, 0.5135], ["N", 0.3285, 0.5011, 0.5127], ["N", 0.4977, 0.8332, 0.515], ["N", 0.4969, 0.3341, 0.5148], ["N", 0.6658, 0.6677, 0.5138], ["N", 0.8328, 0.9994, 0.5131], ["N", 0.6629, 0.1616, 0.5133], ["N", 0.8303, 0.4981, 0.5128], ["N", 0.9946, 0.8312, 0.5155], ["N", 0.9986, 0.3346, 0.5144], ["Ga", 0.1661, 0.6666, 0.4769], ["Ga", 0.3333, 0.0, 0.4772], ["Ga", 0.1666, 0.1668, 0.4771], ["Ga", 0.3323, 0.5, 0.4768], ["Ga", 0.5, 0.8335, 0.4777], ["Ga", 0.4992, 0.3333, 0.4774], ["Ga", 0.6673, 0.6673, 0.4773], ["Ga", 0.8335, 0.9998, 0.4771], ["Ga", 0.6661, 0.1653, 0.477], ["Ga", 0.8335, 0.5004, 0.4768], ["Ga", 0.9988, 0.8328, 0.4779], ["Ga", 0.0, 0.3337, 0.4774], ["N", 0.0, 0.5, 0.4651], ["N", 0.1667, 0.8333, 0.4651], ["N", 0.0, 0.0, 0.4651], ["N", 0.1667, 0.3333, 0.4651], ["N", 0.3333, 0.6667, 0.4651], ["N", 0.3333, 0.1667, 0.4651], ["N", 0.5, 0.5, 0.4651], ["N", 0.6667, 0.8333, 0.4651], ["N", 0.5, 0.0, 0.4651], ["N", 0.6667, 0.3333, 0.4651], ["N", 0.8333, 0.6667, 0.4651], ["N", 0.8333, 0.1667, 0.4651], ["Ga", 0.0, 0.5, 0.4285], ["Ga", 0.1667, 0.8333, 0.4285], ["Ga", 0.0, 0.0, 0.4285], ["Ga", 0.1667, 0.3333, 0.4285], ["Ga", 0.3333, 0.6667, 0.4285], ["Ga", 0.3333, 0.1667, 0.4285], ["Ga", 0.5, 0.5, 0.4285], ["Ga", 0.6667, 0.8333, 0.4285], ["Ga", 0.5, 0.0, 0.4285], ["Ga", 0.6667, 0.3333, 0.4285], ["Ga", 0.8333, 0.6667, 0.4285], ["Ga", 0.8333, 0.1667, 0.4285], ["N", 0.1667, 0.6667, 0.4165], ["N", 0.3333, 1.0, 0.4165], ["N", 0.1667, 0.1667, 0.4165], ["N", 0.3333, 0.5, 0.4165], ["N", 0.5, 0.8333, 0.4165], ["N", 0.5, 0.3333, 0.4165], ["N", 0.6667, 0.6667, 0.4165], ["N", 0.8333, 1.0, 0.4165], ["N", 0.6667, 0.1667, 0.4165], ["N", 0.8333, 0.5, 0.4165], ["N", 0.0, 0.8333, 0.4165], ["N", 1.0, 0.3333, 0.4165], ["Ga", 0.1667, 0.6667, 0.3798], ["Ga", 0.3333, 1.0, 0.3798], ["Ga", 0.1667, 0.1667, 0.3798], ["Ga", 0.3333, 0.5, 0.3798], ["Ga", 0.5, 0.8333, 0.3798], ["Ga", 0.5, 0.3333, 0.3798], ["Ga", 0.6667, 0.6667, 0.3798], ["Ga", 0.8333, 1.0, 0.3798], ["Ga", 0.6667, 0.1667, 0.3798], ["Ga", 0.8333, 0.5, 0.3798], ["Ga", 0.0, 0.8333, 0.3798], ["Ga", 1.0, 0.3333, 0.3798], ["N", 0.0, 0.5, 0.3678], ["N", 0.1667, 0.8333, 0.3678], ["N", 0.0, 0.0, 0.3678], ["N", 0.1667, 0.3333, 0.3678], ["N", 0.3333, 0.6667, 0.3678], ["N", 0.3333, 0.1667, 0.3678], ["N", 0.5, 0.5, 0.3678], ["N", 0.6667, 0.8333, 0.3678], ["N", 0.5, 0.0, 0.3678], ["N", 0.6667, 0.3333, 0.3678], ["N", 0.8333, 0.6667, 0.3678], ["N", 0.8333, 0.1667, 0.3678], ["Ga", 0.0, 0.5, 0.3311], ["Ga", 0.1667, 0.8333, 0.3311], ["Ga", 0.0, 0.0, 0.3311], ["Ga", 0.1667, 0.3333, 0.3311], ["Ga", 0.3333, 0.6667, 0.3311], ["Ga", 0.3333, 0.1667, 0.3311], ["Ga", 0.5, 0.5, 0.3311], ["Ga", 0.6667, 0.8333, 0.3311], ["Ga", 0.5, 0.0, 0.3311], ["Ga", 0.6667, 0.3333, 0.3311], ["Ga", 0.8333, 0.6667, 0.3311], ["Ga", 0.8333, 0.1667, 0.3311], ["N", 0.1667, 0.6667, 0.3191], ["N", 0.3333, 1.0, 0.3191], ["N", 0.1667, 0.1667, 0.3191], ["N", 0.3333, 0.5, 0.3191], ["N", 0.5, 0.8333, 0.3191], ["N", 0.5, 0.3333, 0.3191], ["N", 0.6667, 0.6667, 0.3191], ["N", 0.8333, 1.0, 0.3191], ["N", 0.6667, 0.1667, 0.3191], ["N", 0.8333, 0.5, 0.3191], ["N", 0.0, 0.8333, 0.3191], ["N", 1.0, 0.3333, 0.3191], ["H", 0.3333, 1.0, 0.3], ["H", 0.1667, 0.1667, 0.3], ["H", 0.3333, 0.5, 0.3], ["H", 0.5, 0.8333, 0.3], ["H", 0.6667, 0.6667, 0.3], ["H", 0.6667, 0.1667, 0.3], ["H", 0.8333, 0.5, 0.3], ["H", 0.0, 0.8333, 0.3], ["H", 1.0, 0.3333, 0.3], ["Ga", 0.003, 0.5088, 0.9991], ["Ga", 0.1631, 0.8363, 0.0007], ["Ga", 0.0002, 0.0041, 0.0034], ["Ga", 0.1712, 0.3388, 0.001], ["Ga", 0.3336, 0.6733, 0.0002], ["Ga", 0.333, 0.1657, 0.9996], ["Ga", 0.5042, 0.5041, 0.9997], ["Ga", 0.6652, 0.8346, 0.0002], ["Ga", 0.5038, 0.0034, 0.0018], ["Ga", 0.6684, 0.3381, 0.9987], ["Ga", 0.8354, 0.6744, 0.0009], ["Ga", 0.838, 0.1708, 0.9986], ["N", 0.1673, 0.6716, 0.0127], ["N", 0.3335, 0.0004, 0.0123], ["N", 0.171, 0.1718, 0.0127], ["N", 0.3375, 0.5064, 0.0112], ["N", 0.5009, 0.8359, 0.0125], ["N", 0.4999, 0.3341, 0.0111], ["N", 0.6671, 0.6697, 0.0128], ["N", 0.8305, 0.0029, 0.0121], ["N", 0.6734, 0.1739, 0.0113], ["N", 0.8338, 0.5048, 0.0111], ["N", 0.0003, 0.8377, 0.0137], ["N", 0.0025, 0.3398, 0.0111], ["Ga", 0.1667, 0.6672, 0.0488], ["Ga", 0.3329, 0.9998, 0.0487], ["Ga", 0.1683, 0.1677, 0.0491], ["Ga", 0.3345, 0.5013, 0.0484], ["Ga", 0.5001, 0.8332, 0.0489], ["Ga", 0.5002, 0.3334, 0.0481], ["Ga", 0.6668, 0.6671, 0.0489], ["Ga", 0.832, 0.0003, 0.0488], ["Ga", 0.6685, 0.1684, 0.0483], ["Ga", 0.8336, 0.5005, 0.0482], ["Ga", 0.0001, 0.8332, 0.0495], ["Ga", 1.0, 0.3343, 0.0482], ["N", 0.0, 0.5, 0.0607], ["N", 0.1667, 0.8333, 0.0607], ["N", 0.0, 0.0, 0.0607], ["N", 0.1667, 0.3333, 0.0607], ["N", 0.3333, 0.6667, 0.0607], ["N", 0.3333, 0.1667, 0.0607], ["N", 0.5, 0.5, 0.0607], ["N", 0.6667, 0.8333, 0.0607], ["N", 0.5, 0.0, 0.0607], ["N", 0.6667, 0.3333, 0.0607], ["N", 0.8333, 0.6667, 0.0607], ["N", 0.8333, 0.1667, 0.0607], ["Ga", 0.0, 0.5, 0.0973], ["Ga", 0.1667, 0.8333, 0.0973], ["Ga", 0.0, 0.0, 0.0973], ["Ga", 0.1667, 0.3333, 0.0973], ["Ga", 0.3333, 0.6667, 0.0973], ["Ga", 0.3333, 0.1667, 0.0973], ["Ga", 0.5, 0.5, 0.0973], ["Ga", 0.6667, 0.8333, 0.0973], ["Ga", 0.5, 0.0, 0.0973], ["Ga", 0.6667, 0.3333, 0.0973], ["Ga", 0.8333, 0.6667, 0.0973], ["Ga", 0.8333, 0.1667, 0.0973], ["N", 0.1667, 0.6667, 0.1093], ["N", 0.3333, 1.0, 0.1093], ["N", 0.1667, 0.1667, 0.1093], ["N", 0.3333, 0.5, 0.1093], ["N", 0.5, 0.8333, 0.1093], ["N", 0.5, 0.3333, 0.1093], ["N", 0.6667, 0.6667, 0.1093], ["N", 0.8333, 1.0, 0.1093], ["N", 0.6667, 0.1667, 0.1093], ["N", 0.8333, 0.5, 0.1093], ["N", 0.0, 0.8333, 0.1093], ["N", 1.0, 0.3333, 0.1093], ["Ga", 0.1667, 0.6667, 0.146], ["Ga", 0.3333, 1.0, 0.146], ["Ga", 0.1667, 0.1667, 0.146], ["Ga", 0.3333, 0.5, 0.146], ["Ga", 0.5, 0.8333, 0.146], ["Ga", 0.5, 0.3333, 0.146], ["Ga", 0.6667, 0.6667, 0.146], ["Ga", 0.8333, 1.0, 0.146], ["Ga", 0.6667, 0.1667, 0.146], ["Ga", 0.8333, 0.5, 0.146], ["Ga", 0.0, 0.8333, 0.146], ["Ga", 1.0, 0.3333, 0.146], ["N", 0.0, 0.5, 0.158], ["N", 0.1667, 0.8333, 0.158], ["N", 0.0, 0.0, 0.158], ["N", 0.1667, 0.3333, 0.158], ["N", 0.3333, 0.6667, 0.158], ["N", 0.3333, 0.1667, 0.158], ["N", 0.5, 0.5, 0.158], ["N", 0.6667, 0.8333, 0.158], ["N", 0.5, 0.0, 0.158], ["N", 0.6667, 0.3333, 0.158], ["N", 0.8333, 0.6667, 0.158], ["N", 0.8333, 0.1667, 0.158], ["Ga", 0.0, 0.5, 0.1947], ["Ga", 0.1667, 0.8333, 0.1947], ["Ga", 0.0, 0.0, 0.1947], ["Ga", 0.1667, 0.3333, 0.1947], ["Ga", 0.3333, 0.6667, 0.1947], ["Ga", 0.3333, 0.1667, 0.1947], ["Ga", 0.5, 0.5, 0.1947], ["Ga", 0.6667, 0.8333, 0.1947], ["Ga", 0.5, 0.0, 0.1947], ["Ga", 0.6667, 0.3333, 0.1947], ["Ga", 0.8333, 0.6667, 0.1947], ["Ga", 0.8333, 0.1667, 0.1947], ["N", 0.1667, 0.6667, 0.2067], ["N", 0.3333, 1.0, 0.2067], ["N", 0.1667, 0.1667, 0.2067], ["N", 0.3333, 0.5, 0.2067], ["N", 0.5, 0.8333, 0.2067], ["N", 0.5, 0.3333, 0.2067], ["N", 0.6667, 0.6667, 0.2067], ["N", 0.8333, 1.0, 0.2067], ["N", 0.6667, 0.1667, 0.2067], ["N", 0.8333, 0.5, 0.2067], ["N", 0.0, 0.8333, 0.2067], ["N", 1.0, 0.3333, 0.2067], ["H", 0.3333, 1.0, 0.2258], ["H", 0.1667, 0.1667, 0.2258], ["H", 0.3333, 0.5, 0.2258], ["H", 0.5, 0.8333, 0.2258], ["H", 0.6667, 0.6667, 0.2258], ["H", 0.6667, 0.1667, 0.2258], ["H", 0.8333, 0.5, 0.2258], ["H", 0.0, 0.8333, 0.2258], ["H", 1.0, 0.3333, 0.2258], ["Nb", 0.8225, 0.7097, 0.84], ["Nb", 0.2177, 0.4135, 0.6598], ["O", 0.8819, 0.1739, 0.9641], ["Nb", 0.1329, 0.6529, 0.5831], ["O", 0.2883, 0.646, 0.5599], ["O", 0.5372, 0.1894, 0.9228], ["O", 0.363, 0.9182, 0.7028], ["O", 0.7715, 0.2046, 0.6495], ["O", 0.471, 0.6163, 0.6051], ["O", 0.6994, 0.8953, 0.7865], ["O", 0.1914, 0.3394, 0.5603], ["O", 0.9669, 0.4734, 0.833], ["O", 0.1508, 0.4849, 0.8665], ["O", 0.0118, 0.0405, 0.5604], ["O", 0.6426, 0.8116, 0.9658], ["O", 0.0474, 0.8434, 0.6391], ["Nb", 0.002, 0.4256, 0.8973], ["O", 0.2293, 0.8219, 0.6038], ["O", 0.3153, 0.8524, 0.6534], ["O", 0.0898, 0.064, 0.9268], ["Hf", 0.004, 0.6164, 0.8006], ["O", 0.8925, 0.2836, 0.8755], ["O", 0.0126, 0.7415, 0.8467], ["O", 0.7418, 0.5656, 0.9278], ["Nb", 0.6951, 0.3738, 0.9295], ["O", 0.0737, 0.7655, 0.7753], ["O", 0.7856, 0.5981, 0.5599], ["O", 0.9812, 0.5678, 0.8831], ["O", 0.2179, 0.7857, 0.8741], ["O", 0.19, 0.691, 0.819], ["Nb", 0.666, 0.5792, 0.8905], ["O", 0.9507, 0.6357, 0.6002], ["Nb", 0.1262, 0.6244, 0.851], ["O", 0.1815, 0.8294, 0.5601], ["Nb", 0.892, 0.7463, 0.6188], ["O", 0.0264, 0.5522, 0.9655], ["O", 0.047, 0.7765, 0.9201], ["O", 0.6219, 0.422, 0.6007], ["O", 0.8405, 0.7262, 0.9674], ["O", 0.9895, 0.525, 0.5601], ["Nb", 0.3289, 0.9978, 0.5813], ["O", 0.5207, 0.0204, 0.9675], ["O", 0.057, 0.3192, 0.6413], ["O", 0.1774, 0.3224, 0.9661], ["O", 0.8526, 0.1317, 0.8239], ["O", 0.8563, 0.3708, 0.9224], ["O", 0.9798, 0.4653, 0.7779], ["Hf", 0.9913, 0.2933, 0.8426], ["O", 0.3197, 0.3498, 0.5996], ["O", 0.4432, 0.4695, 0.7225], ["O", 0.1327, 0.9918, 0.8818], ["O", 0.2942, 0.0523, 0.7837], ["O", 0.3144, 0.6923, 0.9661], ["O", 0.3236, 0.647, 0.7123], ["Nb", 0.3736, 0.7735, 0.6831], ["O", 0.1826, 0.0428, 0.603], ["O", 0.1822, 0.5401, 0.6001], ["Nb", 0.8684, 0.2298, 0.6231], ["O", 0.1963, 0.4052, 0.7535], ["Nb", 0.8576, 0.0055, 0.7994], ["O", 0.5692, 0.6374, 0.9126], ["O", 0.3048, 0.1353, 0.561], ["O", 0.542, 0.5278, 0.9657], ["O", 0.121, 0.3594, 0.8106], ["O", 0.1555, 0.568, 0.9198], ["O", 0.6814, 0.3116, 0.5579], ["O", 0.5442, 0.8285, 0.6776], ["O", 0.0093, 0.1664, 0.6011], ["O", 0.0089, 0.9901, 0.7833], ["O", 0.7177, 0.6352, 0.6341], ["O", 0.8686, 0.8664, 0.5998], ["O", 0.2643, 0.595, 0.6621], ["Nb", 0.8242, 0.0054, 0.5793], ["O", 0.8323, 0.841, 0.9284], ["Nb", 0.0657, 0.804, 0.8841], ["O", 0.0749, 0.8005, 0.6944], ["O", 0.1839, 0.0133, 0.7319], ["Nb", 0.415, 0.054, 0.9455], ["Nb", 0.1469, 0.1733, 0.8919], ["O", 0.6781, 0.3501, 0.9639], ["Nb", 0.0576, 0.3493, 0.7788], ["O", 0.4097, 0.0651, 0.6139], ["Hf", 0.521, 0.4921, 0.622], ["Nb", 0.255, 0.9554, 0.6371], ["Nb", 0.2894, 0.4691, 0.7217], ["Nb", 0.1609, 0.1759, 0.5852], ["O", 0.4696, 0.5371, 0.5575], ["O", 0.4685, 0.005, 0.5614], ["O", 0.7473, 0.0465, 0.6071], ["Nb", 0.3349, 0.5169, 0.58], ["O", 0.6932, 0.8572, 0.5602], ["O", 0.3801, 0.4134, 0.6496], ["O", 0.9216, 0.1705, 0.7742], ["O", 0.3339, 0.1341, 0.9653], ["O", 0.8473, 0.8743, 0.8287], ["O", 0.8268, 0.6159, 0.8116], ["Nb", 0.9907, 0.8721, 0.9448], ["Nb", 0.0361, 0.1887, 0.9476], ["O", 0.8343, 0.1465, 0.5591], ["O", 0.0097, 0.0197, 0.9689], ["Nb", 0.1764, 0.687, 0.9461], ["O", 0.3211, 0.2928, 0.8942], ["O", 0.3119, 0.8822, 0.9305], ["Nb", 0.1425, 0.957, 0.7676], ["O", 0.8537, 0.7272, 0.8809], ["O", 0.057, 0.269, 0.9143], ["O", 0.6396, 0.5967, 0.8552], ["O", 0.1838, 0.3523, 0.6933], ["O", 0.6336, 0.4026, 0.8932], ["Nb", 0.2186, 0.9598, 0.6998], ["O", 0.0834, 0.2032, 0.8616], ["Nb", 0.6582, 0.6826, 0.946], ["O", 0.2596, 0.0567, 0.6663], ["O", 0.8456, 0.3562, 0.603], ["O", 0.1281, 0.8321, 0.9662], ["Nb", 0.7725, 0.4517, 0.5806]]}, "structure_after_r2scan": {"lattice_angstrom": [[9.567, 5.524, 0.0], [-9.567, 5.524, 0.0], [0.0, 0.0, 53.361]], "sites_fractional": [["Ga", 0.9977, 0.4999, 0.5252], ["Ga", 0.1664, 0.8318, 0.5256], ["Ga", 0.0009, 0.0022, 0.526], ["Ga", 0.168, 0.3331, 0.5258], ["Ga", 0.3291, 0.6651, 0.5253], ["Ga", 0.3314, 0.1636, 0.5259], ["Ga", 0.4987, 0.5036, 0.5248], ["Ga", 0.6688, 0.8333, 0.5263], ["Ga", 0.4989, 0.9997, 0.5266], ["Ga", 0.6672, 0.3295, 0.524], ["Ga", 0.8277, 0.658, 0.5274], ["Ga", 0.8329, 0.1647, 0.5255], ["N", 0.1643, 0.666, 0.5131], ["N", 0.3327, 0.9989, 0.5135], ["N", 0.1678, 0.1668, 0.5136], ["N", 0.3304, 0.5003, 0.5128], ["N", 0.4993, 0.8323, 0.5151], ["N", 0.4985, 0.3332, 0.5148], ["N", 0.6679, 0.6674, 0.5139], ["N", 0.8345, 0.9989, 0.5132], ["N", 0.6649, 0.1609, 0.5133], ["N", 0.8321, 0.4974, 0.5127], ["N", 0.9965, 0.8302, 0.5156], ["N", 0.0005, 0.3335, 0.5144], ["Ga", 0.1664, 0.6666, 0.477], ["Ga", 0.3335, 0.9999, 0.4772], ["Ga", 0.1667, 0.1667, 0.4772], ["Ga", 0.3325, 0.5, 0.4768], ["Ga", 0.5002, 0.8335, 0.4778], ["Ga", 0.4994, 0.3332, 0.4775], ["Ga", 0.6676, 0.6674, 0.4774], ["Ga", 0.8336, 0.9998, 0.4772], ["Ga", 0.6664, 0.1652, 0.477], ["Ga", 0.8336, 0.5004, 0.4768], ["Ga", 0.999, 0.8326, 0.478], ["Ga", 0.0002, 0.3335, 0.4775], ["N", 0.0, 0.5, 0.4651], ["N", 0.1667, 0.8333, 0.4651], ["N", 0.0, 0.0, 0.4651], ["N", 0.1667, 0.3333, 0.4651], ["N", 0.3333, 0.6667, 0.4651], ["N", 0.3333, 0.1667, 0.4651], ["N", 0.5, 0.5, 0.4651], ["N", 0.6667, 0.8333, 0.4651], ["N", 0.5, 0.0, 0.4651], ["N", 0.6667, 0.3333, 0.4651], ["N", 0.8333, 0.6667, 0.4651], ["N", 0.8333, 0.1667, 0.4651], ["Ga", 0.0, 0.5, 0.4285], ["Ga", 0.1667, 0.8333, 0.4285], ["Ga", 0.0, 0.0, 0.4285], ["Ga", 0.1667, 0.3333, 0.4285], ["Ga", 0.3333, 0.6667, 0.4285], ["Ga", 0.3333, 0.1667, 0.4285], ["Ga", 0.5, 0.5, 0.4285], ["Ga", 0.6667, 0.8333, 0.4285], ["Ga", 0.5, 0.0, 0.4285], ["Ga", 0.6667, 0.3333, 0.4285], ["Ga", 0.8333, 0.6667, 0.4285], ["Ga", 0.8333, 0.1667, 0.4285], ["N", 0.1667, 0.6667, 0.4165], ["N", 0.3333, 1.0, 0.4165], ["N", 0.1667, 0.1667, 0.4165], ["N", 0.3333, 0.5, 0.4165], ["N", 0.5, 0.8333, 0.4165], ["N", 0.5, 0.3333, 0.4165], ["N", 0.6667, 0.6667, 0.4165], ["N", 0.8333, 1.0, 0.4165], ["N", 0.6667, 0.1667, 0.4165], ["N", 0.8333, 0.5, 0.4165], ["N", 0.0, 0.8333, 0.4165], ["N", 1.0, 0.3333, 0.4165], ["Ga", 0.1667, 0.6667, 0.3798], ["Ga", 0.3333, 1.0, 0.3798], ["Ga", 0.1667, 0.1667, 0.3798], ["Ga", 0.3333, 0.5, 0.3798], ["Ga", 0.5, 0.8333, 0.3798], ["Ga", 0.5, 0.3333, 0.3798], ["Ga", 0.6667, 0.6667, 0.3798], ["Ga", 0.8333, 1.0, 0.3798], ["Ga", 0.6667, 0.1667, 0.3798], ["Ga", 0.8333, 0.5, 0.3798], ["Ga", 0.0, 0.8333, 0.3798], ["Ga", 1.0, 0.3333, 0.3798], ["N", 0.0, 0.5, 0.3678], ["N", 0.1667, 0.8333, 0.3678], ["N", 0.0, 0.0, 0.3678], ["N", 0.1667, 0.3333, 0.3678], ["N", 0.3333, 0.6667, 0.3678], ["N", 0.3333, 0.1667, 0.3678], ["N", 0.5, 0.5, 0.3678], ["N", 0.6667, 0.8333, 0.3678], ["N", 0.5, 0.0, 0.3678], ["N", 0.6667, 0.3333, 0.3678], ["N", 0.8333, 0.6667, 0.3678], ["N", 0.8333, 0.1667, 0.3678], ["Ga", 0.0, 0.5, 0.3311], ["Ga", 0.1667, 0.8333, 0.3311], ["Ga", 0.0, 0.0, 0.3311], ["Ga", 0.1667, 0.3333, 0.3311], ["Ga", 0.3333, 0.6667, 0.3311], ["Ga", 0.3333, 0.1667, 0.3311], ["Ga", 0.5, 0.5, 0.3311], ["Ga", 0.6667, 0.8333, 0.3311], ["Ga", 0.5, 0.0, 0.3311], ["Ga", 0.6667, 0.3333, 0.3311], ["Ga", 0.8333, 0.6667, 0.3311], ["Ga", 0.8333, 0.1667, 0.3311], ["N", 0.1667, 0.6667, 0.3191], ["N", 0.3333, 1.0, 0.3191], ["N", 0.1667, 0.1667, 0.3191], ["N", 0.3333, 0.5, 0.3191], ["N", 0.5, 0.8333, 0.3191], ["N", 0.5, 0.3333, 0.3191], ["N", 0.6667, 0.6667, 0.3191], ["N", 0.8333, 1.0, 0.3191], ["N", 0.6667, 0.1667, 0.3191], ["N", 0.8333, 0.5, 0.3191], ["N", 0.0, 0.8333, 0.3191], ["N", 1.0, 0.3333, 0.3191], ["H", 0.3333, 1.0, 0.3], ["H", 0.1667, 0.1667, 0.3], ["H", 0.3333, 0.5, 0.3], ["H", 0.5, 0.8333, 0.3], ["H", 0.6667, 0.6667, 0.3], ["H", 0.6667, 0.1667, 0.3], ["H", 0.8333, 0.5, 0.3], ["H", 0.0, 0.8333, 0.3], ["H", 1.0, 0.3333, 0.3], ["Ga", 0.0023, 0.5071, 0.9989], ["Ga", 0.1634, 0.8339, 0.0005], ["Ga", 0.9994, 0.0006, 0.0032], ["Ga", 0.1703, 0.3356, 0.0008], ["Ga", 0.3331, 0.6706, 0.9999], ["Ga", 0.3328, 0.1632, 0.9993], ["Ga", 0.5041, 0.5012, 0.9997], ["Ga", 0.6648, 0.8317, 0.9997], ["Ga", 0.5028, 0.0007, 0.002], ["Ga", 0.668, 0.3353, 0.9988], ["Ga", 0.8346, 0.6715, 0.0008], ["Ga", 0.8377, 0.1682, 0.9986], ["N", 0.1673, 0.6696, 0.0126], ["N", 0.3333, 0.9984, 0.0124], ["N", 0.1701, 0.1688, 0.0126], ["N", 0.3369, 0.5036, 0.011], ["N", 0.5008, 0.833, 0.0123], ["N", 0.4997, 0.3316, 0.0112], ["N", 0.6671, 0.6677, 0.0127], ["N", 0.83, 0.0001, 0.0121], ["N", 0.6728, 0.171, 0.0113], ["N", 0.8335, 0.5025, 0.0112], ["N", 0.0001, 0.8349, 0.0135], ["N", 0.0024, 0.3379, 0.0109], ["Ga", 0.1667, 0.6671, 0.0487], ["Ga", 0.3327, 0.9996, 0.0487], ["Ga", 0.1682, 0.1674, 0.0489], ["Ga", 0.3343, 0.501, 0.0482], ["Ga", 0.5001, 0.8328, 0.0487], ["Ga", 0.5, 0.333, 0.0481], ["Ga", 0.6668, 0.667, 0.0488], ["Ga", 0.8317, 0.9999, 0.0487], ["Ga", 0.6684, 0.1681, 0.0482], ["Ga", 0.8335, 0.5003, 0.0481], ["Ga", 0.0001, 0.8329, 0.0494], ["Ga", 1.0, 0.3342, 0.048], ["N", 0.0, 0.5, 0.0607], ["N", 0.1667, 0.8333, 0.0607], ["N", 0.0, 0.0, 0.0607], ["N", 0.1667, 0.3333, 0.0607], ["N", 0.3333, 0.6667, 0.0607], ["N", 0.3333, 0.1667, 0.0607], ["N", 0.5, 0.5, 0.0607], ["N", 0.6667, 0.8333, 0.0607], ["N", 0.5, 0.0, 0.0607], ["N", 0.6667, 0.3333, 0.0607], ["N", 0.8333, 0.6667, 0.0607], ["N", 0.8333, 0.1667, 0.0607], ["Ga", 0.0, 0.5, 0.0973], ["Ga", 0.1667, 0.8333, 0.0973], ["Ga", 0.0, 0.0, 0.0973], ["Ga", 0.1667, 0.3333, 0.0973], ["Ga", 0.3333, 0.6667, 0.0973], ["Ga", 0.3333, 0.1667, 0.0973], ["Ga", 0.5, 0.5, 0.0973], ["Ga", 0.6667, 0.8333, 0.0973], ["Ga", 0.5, 0.0, 0.0973], ["Ga", 0.6667, 0.3333, 0.0973], ["Ga", 0.8333, 0.6667, 0.0973], ["Ga", 0.8333, 0.1667, 0.0973], ["N", 0.1667, 0.6667, 0.1093], ["N", 0.3333, 1.0, 0.1093], ["N", 0.1667, 0.1667, 0.1093], ["N", 0.3333, 0.5, 0.1093], ["N", 0.5, 0.8333, 0.1093], ["N", 0.5, 0.3333, 0.1093], ["N", 0.6667, 0.6667, 0.1093], ["N", 0.8333, 1.0, 0.1093], ["N", 0.6667, 0.1667, 0.1093], ["N", 0.8333, 0.5, 0.1093], ["N", 0.0, 0.8333, 0.1093], ["N", 1.0, 0.3333, 0.1093], ["Ga", 0.1667, 0.6667, 0.146], ["Ga", 0.3333, 1.0, 0.146], ["Ga", 0.1667, 0.1667, 0.146], ["Ga", 0.3333, 0.5, 0.146], ["Ga", 0.5, 0.8333, 0.146], ["Ga", 0.5, 0.3333, 0.146], ["Ga", 0.6667, 0.6667, 0.146], ["Ga", 0.8333, 1.0, 0.146], ["Ga", 0.6667, 0.1667, 0.146], ["Ga", 0.8333, 0.5, 0.146], ["Ga", 0.0, 0.8333, 0.146], ["Ga", 1.0, 0.3333, 0.146], ["N", 0.0, 0.5, 0.158], ["N", 0.1667, 0.8333, 0.158], ["N", 0.0, 0.0, 0.158], ["N", 0.1667, 0.3333, 0.158], ["N", 0.3333, 0.6667, 0.158], ["N", 0.3333, 0.1667, 0.158], ["N", 0.5, 0.5, 0.158], ["N", 0.6667, 0.8333, 0.158], ["N", 0.5, 0.0, 0.158], ["N", 0.6667, 0.3333, 0.158], ["N", 0.8333, 0.6667, 0.158], ["N", 0.8333, 0.1667, 0.158], ["Ga", 0.0, 0.5, 0.1947], ["Ga", 0.1667, 0.8333, 0.1947], ["Ga", 0.0, 0.0, 0.1947], ["Ga", 0.1667, 0.3333, 0.1947], ["Ga", 0.3333, 0.6667, 0.1947], ["Ga", 0.3333, 0.1667, 0.1947], ["Ga", 0.5, 0.5, 0.1947], ["Ga", 0.6667, 0.8333, 0.1947], ["Ga", 0.5, 0.0, 0.1947], ["Ga", 0.6667, 0.3333, 0.1947], ["Ga", 0.8333, 0.6667, 0.1947], ["Ga", 0.8333, 0.1667, 0.1947], ["N", 0.1667, 0.6667, 0.2067], ["N", 0.3333, 1.0, 0.2067], ["N", 0.1667, 0.1667, 0.2067], ["N", 0.3333, 0.5, 0.2067], ["N", 0.5, 0.8333, 0.2067], ["N", 0.5, 0.3333, 0.2067], ["N", 0.6667, 0.6667, 0.2067], ["N", 0.8333, 1.0, 0.2067], ["N", 0.6667, 0.1667, 0.2067], ["N", 0.8333, 0.5, 0.2067], ["N", 0.0, 0.8333, 0.2067], ["N", 1.0, 0.3333, 0.2067], ["H", 0.3333, 1.0, 0.2258], ["H", 0.1667, 0.1667, 0.2258], ["H", 0.3333, 0.5, 0.2258], ["H", 0.5, 0.8333, 0.2258], ["H", 0.6667, 0.6667, 0.2258], ["H", 0.6667, 0.1667, 0.2258], ["H", 0.8333, 0.5, 0.2258], ["H", 0.0, 0.8333, 0.2258], ["H", 1.0, 0.3333, 0.2258], ["Nb", 0.8054, 0.6732, 0.8389], ["Nb", 0.2277, 0.4075, 0.6606], ["O", 0.881, 0.1667, 0.9643], ["Nb", 0.1363, 0.6481, 0.583], ["O", 0.2931, 0.6439, 0.5599], ["O", 0.5373, 0.1732, 0.9237], ["O", 0.3756, 0.9186, 0.7036], ["O", 0.7847, 0.2156, 0.6492], ["O", 0.4741, 0.6116, 0.6057], ["O", 0.6527, 0.8945, 0.7901], ["O", 0.1975, 0.3376, 0.5602], ["O", 0.9606, 0.4466, 0.8337], ["O", 0.1504, 0.4681, 0.8669], ["O", 0.015, 0.0376, 0.5604], ["O", 0.6444, 0.8027, 0.9653], ["O", 0.0535, 0.834, 0.6386], ["Nb", 0.0002, 0.4048, 0.8973], ["O", 0.2342, 0.8158, 0.6039], ["O", 0.3303, 0.8489, 0.6534], ["O", 0.09, 0.0492, 0.9273], ["Hf", 0.992, 0.5827, 0.8006], ["O", 0.8925, 0.262, 0.8757], ["O", 0.9992, 0.7129, 0.8461], ["O", 0.7361, 0.5495, 0.9278], ["Nb", 0.695, 0.3591, 0.9297], ["O", 0.0596, 0.7359, 0.7763], ["O", 0.7918, 0.5974, 0.56], ["O", 0.9755, 0.5451, 0.8829], ["O", 0.2077, 0.7663, 0.8735], ["O", 0.1811, 0.6639, 0.8187], ["Nb", 0.6541, 0.5544, 0.8906], ["O", 0.9564, 0.6334, 0.5997], ["Nb", 0.1201, 0.6022, 0.8508], ["O", 0.184, 0.8259, 0.5602], ["Nb", 0.8972, 0.7431, 0.6185], ["O", 0.0235, 0.5486, 0.9653], ["O", 0.0396, 0.7547, 0.9202], ["O", 0.6285, 0.4189, 0.6007], ["O", 0.8403, 0.7145, 0.967], ["O", 0.9938, 0.5217, 0.5598], ["Nb", 0.3316, 0.9934, 0.5814], ["O", 0.511, 0.005, 0.9677], ["O", 0.0673, 0.3135, 0.6419], ["O", 0.1744, 0.3115, 0.966], ["O", 0.8572, 0.1041, 0.8245], ["O", 0.856, 0.3549, 0.9226], ["O", 0.9749, 0.4333, 0.7784], ["Hf", 0.99, 0.2694, 0.8425], ["O", 0.3274, 0.346, 0.5992], ["O", 0.4582, 0.4757, 0.7249], ["O", 0.1145, 0.9644, 0.8823], ["O", 0.2049, 0.04, 0.7826], ["O", 0.3116, 0.6832, 0.9658], ["O", 0.3242, 0.6393, 0.7138], ["Nb", 0.3778, 0.7661, 0.6846], ["O", 0.1887, 0.0384, 0.6026], ["O", 0.1853, 0.5341, 0.5997], ["Nb", 0.8807, 0.2335, 0.6231], ["O", 0.1972, 0.3861, 0.7539], ["Nb", 0.8229, 0.9675, 0.7984], ["O", 0.5637, 0.6209, 0.9128], ["O", 0.3073, 0.1316, 0.5607], ["O", 0.5411, 0.5188, 0.9657], ["O", 0.122, 0.34, 0.8111], ["O", 0.1525, 0.5529, 0.9199], ["O", 0.687, 0.3104, 0.5575], ["O", 0.5475, 0.8148, 0.6796], ["O", 0.0188, 0.1667, 0.6009], ["O", 0.9105, 0.8941, 0.7752], ["O", 0.7239, 0.6332, 0.6341], ["O", 0.8747, 0.865, 0.5997], ["O", 0.2723, 0.588, 0.6632], ["Nb", 0.8307, 0.005, 0.5796], ["O", 0.8313, 0.8266, 0.9275], ["Nb", 0.0524, 0.7775, 0.8837], ["O", 0.1007, 0.7572, 0.6904], ["O", 0.1396, 0.9548, 0.7296], ["Nb", 0.4079, 0.041, 0.9456], ["Nb", 0.1457, 0.154, 0.8924], ["O", 0.6787, 0.3396, 0.9642], ["Nb", 0.0579, 0.3219, 0.7791], ["O", 0.4143, 0.0586, 0.6139], ["Hf", 0.5288, 0.4895, 0.6221], ["Nb", 0.2619, 0.9444, 0.6373], ["Nb", 0.2991, 0.4646, 0.7232], ["Nb", 0.1682, 0.173, 0.5849], ["O", 0.4761, 0.5377, 0.5576], ["O", 0.4711, 0.0029, 0.5612], ["O", 0.7587, 0.0487, 0.6079], ["Nb", 0.3405, 0.5141, 0.5802], ["O", 0.6974, 0.8582, 0.5604], ["O", 0.3902, 0.4081, 0.6499], ["O", 0.9252, 0.1407, 0.775], ["O", 0.335, 0.1301, 0.9654], ["O", 0.8189, 0.8303, 0.826], ["O", 0.8105, 0.575, 0.8116], ["Nb", 0.9896, 0.8585, 0.9443], ["Nb", 0.033, 0.1753, 0.9481], ["O", 0.8402, 0.1464, 0.5593], ["O", 0.0035, 0.0073, 0.9688], ["Nb", 0.1747, 0.6766, 0.9451], ["O", 0.3214, 0.2678, 0.8951], ["O", 0.3068, 0.8695, 0.9298], ["Nb", 0.0795, 0.9077, 0.7648], ["O", 0.8403, 0.6982, 0.8803], ["O", 0.0559, 0.2513, 0.9142], ["O", 0.6252, 0.5633, 0.8553], ["O", 0.2023, 0.3488, 0.6943], ["O", 0.6303, 0.3808, 0.8937], ["Nb", 0.2124, 0.9278, 0.6989], ["O", 0.0888, 0.1894, 0.862], ["Nb", 0.6568, 0.6711, 0.9456], ["O", 0.2542, 0.0366, 0.6669], ["O", 0.8573, 0.3585, 0.6023], ["O", 0.1324, 0.8301, 0.966], ["Nb", 0.7791, 0.4492, 0.5805]]}, "definitions": "The barrier for holes is the channel's valence edge less the insulator's, and that for electrons is the insulator's conduction edge less the channel's. By our own rule, the glass's valence edge passes over one filled level for every 20 anions, which in oxides usually puts it 0.2 to 0.7 eV under the highest, and with nitrogen can put it further. Its conduction edge passes over up to as many empty levels that are spread over fewer than ten atoms.", "run_times": ["r²SCAN and HSE06 on the channel's crystal (4 atoms): 11 s on 16 vCPUs (Intel Xeon).", "melt, quench and vibrations of the glass with PET-MAD, 6 runs (100 atoms): 1,700 to 2,120 s each on 4 vCPUs (AMD EPYC).", "r²SCAN relaxation of the glass in the DFT code, 6 runs (100 atoms): 446 to 1,122 s each on 16 vCPUs (AMD EPYC, Intel Xeon).", "levels of the glass in the DFT code, once with HSE06 and twice with dielectric-dependent PBE0, 6 runs (100 atoms): 338 to 763 s each on 16 vCPUs (AMD EPYC, Intel Xeon).", "melt and quench of the insulator on the channel with PET-MAD, 10 runs (284 atoms): 696 to 1,613 s each on 16 vCPUs (AMD EPYC, Intel Xeon).", "r²SCAN relaxation of the stack in the DFT code, 10 runs (374 atoms): 501 to 813 s each on 16 vCPUs (AMD EPYC, Intel Xeon)."]}